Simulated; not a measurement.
{"series": "exchange with a surface group, as the face changes (reaction: N₂H₄(g) + C₂H₅* → N₂H₃* + C₂H₆(g); crystal: GaN; cover of the other sites: none; other atom's group: H; at a surface Ga atom)", "what_changes": "the face", "about": "These values are gathered from the members' own records, and the series may have further members that aren't given here. A pair of members is compared in the methods that have both. The methods disagree on it if two put it in opposite orders, each by more than any stated margin, and it's otherwise too close to tell if one is within that margin. Signs are counted likewise. A percentage is null where the mean size is within the margin. Agreement between methods doesn't show that they're right.", "quantities": [{"quantity": "the barrier from the lowest earlier minimum on the surface to the saddle, in eV", "methods_and_checks": ["Plane-wave PAW DFT on slabs in the DFT code, with no zero-point terms. A learned potential proposed the structures, r²SCAN+rVV10 converged them, and any other method is a single point on those. This sort of step hasn't been checked against measurements. Where 17 of our saddles' energies from the gas were set against experiments, mostly for small molecules on silicon and metals, r²SCAN+rVV10 was off by 0.38 eV on average (70% of their mean size), and too low in 16. On the same structures the error was 0.30 eV (55%) in rev-vdW-DF2, 0.28 eV (51%) in RPBE. RPBE has no dispersion term, so can put a state that dispersion binds, as it does a large adsorbed molecule, far too high. The methods' agreement is therefore also counted without it."], "members": [{"member": "(10-10)", "r²SCAN+rVV10": 2.04, "HSE06-D3(BJ)": 2.06, "rev-vdW-DF2": 1.97, "RPBE": 1.82, "ωB97M-V": 2.21}, {"member": "(11-20)", "note": "Its own record lists a doubt. In its lowest product the fragment is on a neighbouring Ga atom, and the group's own site is bare, so the reaction energy includes any difference between those sites.", "r²SCAN+rVV10": 1.67, "HSE06-D3(BJ)": 1.74, "rev-vdW-DF2": 1.61, "RPBE": 1.72, "ωB97M-V": 1.9}], "agreement": {"margin": 0.03, "all methods but RPBE": {"on_each_member's_sign": {"agree": 2, "disagree": 0}, "on_each_pair's_order": {"agree": 1, "disagree": 0}}, "all methods": {"on_each_member's_sign": {"agree": 2, "disagree": 0}, "on_each_pair's_order": {"agree": 1, "disagree": 0}}, "HSE06-D3(BJ) against r²SCAN+rVV10": {"on_each_member's_sign": {"agree": 2, "disagree": 0}, "on_each_pair's_order": {"agree": 1, "disagree": 0}, "mean_difference": 0.045, "mean_absolute_difference_as_percent_of_the_mean_size": 2.4, "mean_absolute_difference_in_changes_between_members_as_percent_of_their_mean_size": 13.5}, "rev-vdW-DF2 against r²SCAN+rVV10": {"on_each_member's_sign": {"agree": 2, "disagree": 0}, "on_each_pair's_order": {"agree": 1, "disagree": 0}, "mean_difference": -0.065, "mean_absolute_difference_as_percent_of_the_mean_size": 3.5, "mean_absolute_difference_in_changes_between_members_as_percent_of_their_mean_size": 2.7}, "ωB97M-V against r²SCAN+rVV10": {"on_each_member's_sign": {"agree": 2, "disagree": 0}, "on_each_pair's_order": {"agree": 1, "disagree": 0}, "mean_difference": 0.2, "mean_absolute_difference_as_percent_of_the_mean_size": 10.8, "mean_absolute_difference_in_changes_between_members_as_percent_of_their_mean_size": 16.2}, "RPBE against r²SCAN+rVV10": {"on_each_member's_sign": {"agree": 2, "disagree": 0}, "on_each_pair's_order": {"agree": 1, "disagree": 0}, "mean_difference": -0.085, "mean_absolute_difference_as_percent_of_the_mean_size": 7.3, "mean_absolute_difference_in_changes_between_members_as_percent_of_their_mean_size": 73.0}}}, {"quantity": "the largest rise on the whole way from the reactants to the products, any desorption included, in eV", "methods_and_checks": ["Plane-wave PAW DFT on slabs in the DFT code, with no zero-point terms. A learned potential proposed the structures, r²SCAN+rVV10 converged them, and any other method is a single point on those. This sort of step hasn't been checked against measurements. Where 17 of our saddles' energies from the gas were set against experiments, mostly for small molecules on silicon and metals, r²SCAN+rVV10 was off by 0.38 eV on average (70% of their mean size), and too low in 16. On the same structures the error was 0.30 eV (55%) in rev-vdW-DF2, 0.28 eV (51%) in RPBE. RPBE has no dispersion term, so can put a state that dispersion binds, as it does a large adsorbed molecule, far too high. The methods' agreement is therefore also counted without it."], "members": [{"member": "(10-10)", "r²SCAN+rVV10": 2.04, "HSE06-D3(BJ)": 2.06, "rev-vdW-DF2": 1.97, "RPBE": 1.82, "ωB97M-V": 2.21}, {"member": "(11-20)", "note": "Its own record lists a doubt. In its lowest product the fragment is on a neighbouring Ga atom, and the group's own site is bare, so the reaction energy includes any difference between those sites.", "r²SCAN+rVV10": 1.67, "HSE06-D3(BJ)": 1.74, "rev-vdW-DF2": 1.61, "RPBE": 1.72, "ωB97M-V": 1.9}], "agreement": {"margin": 0.03, "all methods but RPBE": {"on_each_member's_sign": {"agree": 2, "disagree": 0}, "on_each_pair's_order": {"agree": 1, "disagree": 0}}, "all methods": {"on_each_member's_sign": {"agree": 2, "disagree": 0}, "on_each_pair's_order": {"agree": 1, "disagree": 0}}, "HSE06-D3(BJ) against r²SCAN+rVV10": {"on_each_member's_sign": {"agree": 2, "disagree": 0}, "on_each_pair's_order": {"agree": 1, "disagree": 0}, "mean_difference": 0.045, "mean_absolute_difference_as_percent_of_the_mean_size": 2.4, "mean_absolute_difference_in_changes_between_members_as_percent_of_their_mean_size": 13.5}, "rev-vdW-DF2 against r²SCAN+rVV10": {"on_each_member's_sign": {"agree": 2, "disagree": 0}, "on_each_pair's_order": {"agree": 1, "disagree": 0}, "mean_difference": -0.065, "mean_absolute_difference_as_percent_of_the_mean_size": 3.5, "mean_absolute_difference_in_changes_between_members_as_percent_of_their_mean_size": 2.7}, "ωB97M-V against r²SCAN+rVV10": {"on_each_member's_sign": {"agree": 2, "disagree": 0}, "on_each_pair's_order": {"agree": 1, "disagree": 0}, "mean_difference": 0.2, "mean_absolute_difference_as_percent_of_the_mean_size": 10.8, "mean_absolute_difference_in_changes_between_members_as_percent_of_their_mean_size": 16.2}, "RPBE against r²SCAN+rVV10": {"on_each_member's_sign": {"agree": 2, "disagree": 0}, "on_each_pair's_order": {"agree": 1, "disagree": 0}, "mean_difference": -0.085, "mean_absolute_difference_as_percent_of_the_mean_size": 7.3, "mean_absolute_difference_in_changes_between_members_as_percent_of_their_mean_size": 73.0}}}, {"quantity": "the saddle's energy from the gas, in eV", "methods_and_checks": ["Plane-wave PAW DFT on slabs in the DFT code, with no zero-point terms. A learned potential proposed the structures, r²SCAN+rVV10 converged them, and any other method is a single point on those. This sort of step hasn't been checked against measurements. Where 17 of our saddles' energies from the gas were set against experiments, mostly for small molecules on silicon and metals, r²SCAN+rVV10 was off by 0.38 eV on average (70% of their mean size), and too low in 16. On the same structures the error was 0.30 eV (55%) in rev-vdW-DF2, 0.28 eV (51%) in RPBE. RPBE has no dispersion term, so can put a state that dispersion binds, as it does a large adsorbed molecule, far too high. The methods' agreement is therefore also counted without it."], "members": [{"member": "(10-10)", "r²SCAN+rVV10": -0.13, "HSE06-D3(BJ)": -0.05, "rev-vdW-DF2": -0.03, "RPBE": 0.61, "ωB97M-V": 0.09}, {"member": "(11-20)", "note": "Its own record lists a doubt. In its lowest product the fragment is on a neighbouring Ga atom, and the group's own site is bare, so the reaction energy includes any difference between those sites.", "r²SCAN+rVV10": -0.46, "HSE06-D3(BJ)": -0.32, "rev-vdW-DF2": -0.32, "RPBE": 0.68, "ωB97M-V": -0.11}], "agreement": {"margin": 0.03, "all methods but RPBE": {"on_each_member's_sign": {"agree": 1, "disagree": 1}, "on_each_pair's_order": {"agree": 1, "disagree": 0}}, "all methods": {"on_each_member's_sign": {"agree": 0, "disagree": 2}, "on_each_pair's_order": {"agree": 0, "disagree": 1}}, "HSE06-D3(BJ) against r²SCAN+rVV10": {"on_each_member's_sign": {"agree": 2, "disagree": 0}, "on_each_pair's_order": {"agree": 1, "disagree": 0}, "mean_difference": 0.11, "mean_absolute_difference_as_percent_of_the_mean_size": 37.3, "mean_absolute_difference_in_changes_between_members_as_percent_of_their_mean_size": 18.2}, "rev-vdW-DF2 against r²SCAN+rVV10": {"on_each_member's_sign": {"agree": 1, "disagree": 0, "too_close_to_tell": 1}, "on_each_pair's_order": {"agree": 1, "disagree": 0}, "mean_difference": 0.12, "mean_absolute_difference_as_percent_of_the_mean_size": 40.7, "mean_absolute_difference_in_changes_between_members_as_percent_of_their_mean_size": 12.1}, "ωB97M-V against r²SCAN+rVV10": {"on_each_member's_sign": {"agree": 1, "disagree": 1}, "on_each_pair's_order": {"agree": 1, "disagree": 0}, "mean_difference": 0.285, "mean_absolute_difference_as_percent_of_the_mean_size": 96.6, "mean_absolute_difference_in_changes_between_members_as_percent_of_their_mean_size": 39.4}, "RPBE against r²SCAN+rVV10": {"on_each_member's_sign": {"agree": 0, "disagree": 2}, "on_each_pair's_order": {"agree": 0, "disagree": 1}, "mean_difference": 0.94, "mean_absolute_difference_as_percent_of_the_mean_size": 318.6, "mean_absolute_difference_in_changes_between_members_as_percent_of_their_mean_size": 121.2}}}, {"quantity": "the adsorption energy, in eV", "methods_and_checks": ["Plane-wave PAW DFT on slabs in the DFT code, with no zero-point terms. A learned potential proposed the structures, r²SCAN+rVV10 converged them, and any other method is a single point on those. This sort of step hasn't been checked against measurements. Where 17 of our saddles' energies from the gas were set against experiments, mostly for small molecules on silicon and metals, r²SCAN+rVV10 was off by 0.38 eV on average (70% of their mean size), and too low in 16. On the same structures the error was 0.30 eV (55%) in rev-vdW-DF2, 0.28 eV (51%) in RPBE. RPBE has no dispersion term, so can put a state that dispersion binds, as it does a large adsorbed molecule, far too high. The methods' agreement is therefore also counted without it."], "members": [{"member": "(10-10)", "r²SCAN+rVV10": -2.17, "HSE06-D3(BJ)": -2.11, "rev-vdW-DF2": -1.99, "RPBE": -1.21, "ωB97M-V": -2.11}, {"member": "(11-20)", "note": "Its own record lists a doubt. In its lowest product the fragment is on a neighbouring Ga atom, and the group's own site is bare, so the reaction energy includes any difference between those sites.", "r²SCAN+rVV10": -2.12, "HSE06-D3(BJ)": -2.06, "rev-vdW-DF2": -1.93, "RPBE": -1.04, "ωB97M-V": -2.01}], "agreement": {"margin": 0.03, "all methods but RPBE": {"on_each_member's_sign": {"agree": 2, "disagree": 0}, "on_each_pair's_order": {"agree": 1, "disagree": 0}}, "all methods": {"on_each_member's_sign": {"agree": 2, "disagree": 0}, "on_each_pair's_order": {"agree": 1, "disagree": 0}}, "HSE06-D3(BJ) against r²SCAN+rVV10": {"on_each_member's_sign": {"agree": 2, "disagree": 0}, "on_each_pair's_order": {"agree": 1, "disagree": 0}, "mean_difference": 0.06, "mean_absolute_difference_as_percent_of_the_mean_size": 2.8, "mean_absolute_difference_in_changes_between_members_as_percent_of_their_mean_size": 0.0}, "rev-vdW-DF2 against r²SCAN+rVV10": {"on_each_member's_sign": {"agree": 2, "disagree": 0}, "on_each_pair's_order": {"agree": 1, "disagree": 0}, "mean_difference": 0.185, "mean_absolute_difference_as_percent_of_the_mean_size": 8.6, "mean_absolute_difference_in_changes_between_members_as_percent_of_their_mean_size": 20.0}, "ωB97M-V against r²SCAN+rVV10": {"on_each_member's_sign": {"agree": 2, "disagree": 0}, "on_each_pair's_order": {"agree": 1, "disagree": 0}, "mean_difference": 0.085, "mean_absolute_difference_as_percent_of_the_mean_size": 4.0, "mean_absolute_difference_in_changes_between_members_as_percent_of_their_mean_size": 100.0}, "RPBE against r²SCAN+rVV10": {"on_each_member's_sign": {"agree": 2, "disagree": 0}, "on_each_pair's_order": {"agree": 1, "disagree": 0}, "mean_difference": 1.02, "mean_absolute_difference_as_percent_of_the_mean_size": 47.6, "mean_absolute_difference_in_changes_between_members_as_percent_of_their_mean_size": 240.0}}}, {"quantity": "the reaction energy, in eV", "methods_and_checks": ["Plane-wave PAW DFT on slabs in the DFT code, with no zero-point terms. A learned potential proposed the structures, r²SCAN+rVV10 converged them, and any other method is a single point on those. This sort of step hasn't been checked against measurements. Where 17 of our saddles' energies from the gas were set against experiments, mostly for small molecules on silicon and metals, r²SCAN+rVV10 was off by 0.38 eV on average (70% of their mean size), and too low in 16. On the same structures the error was 0.30 eV (55%) in rev-vdW-DF2, 0.28 eV (51%) in RPBE. RPBE has no dispersion term, so can put a state that dispersion binds, as it does a large adsorbed molecule, far too high. The methods' agreement is therefore also counted without it."], "members": [{"member": "(10-10)", "r²SCAN+rVV10": -1.41, "HSE06-D3(BJ)": -1.29, "rev-vdW-DF2": -1.31, "RPBE": -1.21, "ωB97M-V": -1.33}, {"member": "(11-20)", "note": "Its own record lists a doubt. In its lowest product the fragment is on a neighbouring Ga atom, and the group's own site is bare, so the reaction energy includes any difference between those sites.", "r²SCAN+rVV10": -1.28, "HSE06-D3(BJ)": -1.15, "rev-vdW-DF2": -1.23, "RPBE": -0.98, "ωB97M-V": -1.15}], "agreement": {"margin": 0.03, "all methods but RPBE": {"on_each_member's_sign": {"agree": 2, "disagree": 0}, "on_each_pair's_order": {"agree": 1, "disagree": 0}}, "all methods": {"on_each_member's_sign": {"agree": 2, "disagree": 0}, "on_each_pair's_order": {"agree": 1, "disagree": 0}}, "HSE06-D3(BJ) against r²SCAN+rVV10": {"on_each_member's_sign": {"agree": 2, "disagree": 0}, "on_each_pair's_order": {"agree": 1, "disagree": 0}, "mean_difference": 0.125, "mean_absolute_difference_as_percent_of_the_mean_size": 9.3, "mean_absolute_difference_in_changes_between_members_as_percent_of_their_mean_size": 7.7}, "rev-vdW-DF2 against r²SCAN+rVV10": {"on_each_member's_sign": {"agree": 2, "disagree": 0}, "on_each_pair's_order": {"agree": 1, "disagree": 0}, "mean_difference": 0.075, "mean_absolute_difference_as_percent_of_the_mean_size": 5.6, "mean_absolute_difference_in_changes_between_members_as_percent_of_their_mean_size": 38.5}, "ωB97M-V against r²SCAN+rVV10": {"on_each_member's_sign": {"agree": 2, "disagree": 0}, "on_each_pair's_order": {"agree": 1, "disagree": 0}, "mean_difference": 0.105, "mean_absolute_difference_as_percent_of_the_mean_size": 7.8, "mean_absolute_difference_in_changes_between_members_as_percent_of_their_mean_size": 38.5}, "RPBE against r²SCAN+rVV10": {"on_each_member's_sign": {"agree": 2, "disagree": 0}, "on_each_pair's_order": {"agree": 1, "disagree": 0}, "mean_difference": 0.25, "mean_absolute_difference_as_percent_of_the_mean_size": 18.6, "mean_absolute_difference_in_changes_between_members_as_percent_of_their_mean_size": 76.9}}}]}